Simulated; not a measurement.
{"step": "Ru(C2H5)Cp(CO)2* → Ru(cyclo[CCHCHCHCH])(C2H5)(CO)2* + H*", "covered_by": "(Cp)*, 3 in the cell, or 1.9 a nm²", "abbreviations": {"Cp": "cyclopentadienyl, C5H5"}, "face": "Ru(0001)", "about": "Part of a network of reactions for the thermal atomic layer deposition of Ru on itself. The slab was cut from the crystal at rev-vdW-DF2's lattice (a = 2.711, c = 4.276 Å), and is 6.4 Å thick, with its lowest 50% of atoms held. In rev-vdW-DF2's tests of this slab with Cl, CO and an adatom, a finer k-mesh than the energies' moved an energy of adsorption by up to 0.01 eV (0.5%), a wider cell (where the site was the same) by 0.01 eV (0.6%), and more held layers by 0.07 eV (3.3%), where the percentages are of those energies' mean size.", "method": "Plane-wave PAW DFT in our DFT code. rev-vdW-DF2 made the structures and vibrations, from starts that learned potentials proposed, and r²SCAN+rVV10, optB88-vdW and RPBE are single points on those structures. optB88-vdW is close kin to rev-vdW-DF2, so their agreement shows little. RPBE has no dispersion, so it binds large fragments too weakly, to the slab and to each other. A star marks what is adsorbed. Energies are electronic, with no zero-point energy unless they say so. PET-MAD ran with D3 dispersion. The slab is Ru100, with its lowest 50 atoms held, in a cell of 1.59 nm² by 25 Å, with a dipole correction. Its k-mesh is 2×2 shifted for structures and 3×3 shifted for energies, which are extrapolated from a Gaussian smearing of 0.2 eV. Each energy had a search for lower electronic states. rev-vdW-DF2's also tested for a magnet, and the other methods have spin only where it found one. In a bond or a structure the slab's atoms are marked (s) and the layer's (l), and z is from the slab's highest atom under the layer alone. Atoms count as bonded within 1.22 times the sum of their covalent radii plus 0.1 Å, and hollows of different stacking aren't told apart. Wavenumbers are with the slab held still, so by the reduced mass the stretch of a bond to one of its atoms is too low, by up to about half where that atom is much the lighter. The layer is held still too, so the stretch of a heavy atom's bond to one of its light atoms can be several times too low. The layer's copies are spectators, and whatever the equation names is added to them. Every structure has that same count, which stay whole on the slab but are arranged anew, and its energy is taken against the layer alone, as its own search arranged it, which needn't be the lowest way. What is added can squeeze the spectators into the rest of a small cell, which can cost more than on a wide face at this coverage. Only a metal atom that is added, bare or in a complex, may bond to spectators, and not if one of its ligands is their like. Any other bond to one counts as another species, and so as another step. Whether such a layer would form, or last at a process's temperature, isn't tested here. Each reactant and product is at its lowest found, in a cell of its own with the whole layer. But Ru(C2H5)Cp(CO)2* was sought by landing the free molecule, so a lower form may lie behind a barrier. A path may pass through such a form, and the values still count from the given one.", "the_layer_alone_in_rev-vdW-DF2": {"copies_by_their_bonds": {"C to 1 Ru (×5)": 3}}, "search": "The learned potential PET-MAD began 18 scans and 40 guesses with the bonds half made, tried tops in 64 further arrangements of the spectators, and refined the lowest. DFT tried 3 of its lowest paths, and a lower one may exist. Moves between sites, of the spectators too, are taken to be faster than the step.", "known_errors": ["Against 15 barriers of small molecules on Ru, Rh, Ir and NiAl, derived from measurements (three are those of functionals that match molecular beams, one of them RPBE), the mean absolute error was 0.41 eV (46% of the mean size) in rev-vdW-DF2, 0.50 (55%) in r²SCAN+rVV10, 0.35 (39%) in optB88-vdW and 0.16 (18%) in RPBE. On average rev-vdW-DF2 put the 7 from the gas 0.56 eV (77%) too low, the 5 splittings on the surface 0.29 eV (31%) too low and the 3 recombinations 0.28 eV (22%) too high. In rev-vdW-DF2, 29 differences between them of over 0.2 eV (0.87 on average) were 58% off, and 86% had the right sign. So rev-vdW-DF2 missed our pass mark (0.2 eV and 25%, with differences under 50% off and 85% right in sign). RPBE met it. Trends between faces are barely tested. No measured case had a halogen, a precursor or a large ligand, or was on Mo or a silicide.", "In all 26 whole reactions that were checked against tabulated enthalpies (of metal halides, carbonyls and RuO₄), all four methods put the way from the gaseous precursor to the film too far uphill, by a mean 1.6 to 1.9 eV a molecule (47% to 57% of the mean size). Their spread doesn't show this error, and how it's shared among the steps is unknown.", "That check is of clean faces. Among spectators only two values were checked, water's binding among O on Ru and CO's barrier to burning among O on Rh (with 0.44 of a layer, against the measured 0.5), and the mean absolute error was 0.18 eV (20% of the mean size) in rev-vdW-DF2, 0.33 (37%) in r²SCAN+rVV10, 0.18 (21%) in optB88-vdW and 0.27 (30%) in RPBE. These are too few for a pass.", "A lower arrangement may exist. A fragment that is no step's reactant has seldom had such a start.", "Of 161 random states and tops on covered faces, a search twice as long from another seed found one lower by over 0.1 eV for 29 (18%), by 1.12 eV at most, and only a higher one for 25. It found one for 1 of the 2 that had none.", "In 14 random cases with no spin in the narrower cells, VASP's r²SCAN+rVV10 gave the saddles' heights over their two ends within 0.008 eV of this program's on average (1.0% of their mean size), and 0.04 eV at worst."], "outcome": "The top is a saddle that was converged on DFT's forces, with a negative curvature along its mode. DFT relaxations from its two sides gave the structures before and after it. Those could stop at 0.05 eV/Å, so either may be a shelf and no true minimum.", "top_above_the_reactants_eV": {"covered": {"rev-vdW-DF2": 0.23, "r²SCAN+rVV10": 0.22, "optB88-vdW": 0.39, "RPBE": 0.57, "range": "0.35 eV, 99% of their mean size (0.17 eV without RPBE)"}, "clean": {"rev-vdW-DF2": 0.19, "r²SCAN+rVV10": 0.15, "optB88-vdW": 0.3, "RPBE": 0.49}}, "top_above_the_free_molecule_eV": {"covered": {"rev-vdW-DF2": -2.57, "r²SCAN+rVV10": -3.09, "optB88-vdW": -2.32, "RPBE": 0.75, "range": "3.84 eV, 176% of their mean size (0.77 eV without RPBE)", "signs": "differ, but only by RPBE's"}, "clean": {"rev-vdW-DF2": -2.62, "r²SCAN+rVV10": -3.17, "optB88-vdW": -2.34, "RPBE": 0.15}}, "rise_of_the_top_from_the_clean_face_eV": {"rev-vdW-DF2": 0.05, "r²SCAN+rVV10": 0.08, "optB88-vdW": 0.03, "RPBE": 0.6, "range": "0.57 eV, 300% of their mean size (0.05 eV without RPBE)", "signs": "too near zero to tell"}, "entrance": "PET-MAD pressed the molecule through the layer onto the slab and lifted it off in several ways, and DFT relaxed only the highest point of the lowest one or two, with the height of its centre held and springs that keep its bonds from stretching far, which can raise it. A point whose layer then moved by over 0.8 Å is passed over, so the easiest way in may be lower. It lay 4.1 Å from the slab, and at -0.32 eV against the free molecule in rev-vdW-DF2. So no clear barrier over the gas was seen, but the potential may hide one further in.", "rates": {"about": "By transition-state theory, at kT/h over the highest in free energy of the top and the two sides, with no tunnelling, diffusion or count of equivalent paths. Where two fragments meet, a constant is per site, and is to be multiplied by both coverages. The adsorbate's atoms vibrate harmonically on a rigid slab, with imaginary modes and those under 50 cm⁻¹ raised to that, which understates the entropy of what is loosely bound. They leave out the layer's own vibrations and the entropy of its arrangements. The products apart have no energy here, so no rise to them is counted.", "°C": [200, 300, 400], "forward": {"rev-vdW-DF2_zero_point_change_to_the_top_eV": -0.16, "rev-vdW-DF2_prefactor_over_the_top_at_300_°C_per_s": "2.0e+12", "log10_rate_constant_per_s": {"rev-vdW-DF2": [11.5, 11.7, 11.8], "r²SCAN+rVV10": [11.6, 11.8, 11.9], "optB88-vdW": [9.8, 10.3, 10.7], "RPBE": [7.8, 8.6, 9.2], "range": [3.8, 3.2, 2.7], "range_without_RPBE": [1.8, 1.5, 1.2]}}, "from_the_gas": {"about": "Of an ideal gas that is trapped at every collision, and then either leaves or takes this step, on 15 sites a nm². It assumes a free way to where the path begins, which may be a ready hole in the layer, so the real chance may be orders of magnitude lower.", "collisions_per_site_and_s_at_10_Pa": [5100.0, 4600.0, 4300.0], "log10_chance_per_collision_if_the_way_in_is_free": {"rev-vdW-DF2": [0.0, 0.0, 0.0], "r²SCAN+rVV10": [0.0, 0.0, 0.0], "optB88-vdW": [0.0, 0.0, 0.0], "RPBE": [-13.9, -12.7, -11.8], "range": [13.9, 12.7, 11.8], "range_without_RPBE": [0.0, 0.0, 0.0]}}}, "in_rev-vdW-DF2": {"apart": {"Ru(C2H5)Cp(CO)2*": "Ru to 3 Ru; C to 3 Ru (×2); O to 1 Ru (×2)", "H*": "H to 3 Ru"}, "along_the_path": {"before": {"eV_against_the_top_on_the_structures_mesh": -0.28, "parting_C13–H14_Å": 1.1, "bonded": "Ru to 3 Ru; C to 3 Ru (×2); O to 1 Ru (×2)"}, "top": {"eV_against_the_top_on_the_structures_mesh": 0.0, "parting_C13–H14_Å": 1.48, "bonded": "Ru to 3 Ru; C to 1 Ru; H to 1 Ru; C to 3 Ru (×2); O to 1 Ru (×2)"}, "after": {"eV_against_the_top_on_the_structures_mesh": -0.62, "parting_C13–H14_Å": 2.5, "bonded": "Ru to 3 Ru; C to 1 Ru; H to 3 Ru; C to 3 Ru (×2); O to 1 Ru (×2)"}}, "at_the_top": {"bonds_to_the_slab_Å": {"Ru1–Ru(s)": [2.77, 2.79, 2.83], "C13–Ru(s)": [2.11], "H14–Ru(s)": [1.67], "C19–Ru(s)": [2.17, 2.19, 2.3], "O20–Ru(s)": [2.15], "C21–Ru(s)": [2.16, 2.17, 2.26], "O22–Ru(s)": [2.16]}, "own_bonds_Å": {"Ru1–C2": 2.2, "C2–C5": 1.52, "Ru1–C9": 2.24, "Ru1–C11": 2.3, "C9–C11": 1.42, "Ru1–C13": 2.35, "C11–C13": 1.46, "Ru1–C15": 2.32, "C13–C15": 1.45, "Ru1–C17": 2.25, "C9–C17": 1.44, "C15–C17": 1.42, "Ru1–C19": 1.99, "C19–O20": 1.26, "Ru1–C21": 2.0, "C21–O22": 1.27}, "bader_charge_e": -1.34, "bader_charges_e": {"Ru1": 0.7, "C2": -0.12, "C5": 0.03, "C9": -0.11, "C11": -0.12, "C13": -0.22, "C15": -0.1, "C17": -0.11, "C19": 0.34, "O20": -1.08, "C21": 0.33, "O22": -1.08}, "work_function_eV": {"the_layer_alone": 3.97, "with_it": 3.86}, "wavenumbers_cm-1": "831i 75 83 89 107 136 145 158 170 193 201 242 249 282 295 318 322 334 348 365 376 405 425 439 458 492 570 576 599 692 782 801 813 818 856 873 932 961 978 1011 1023 1041 1090 1149 1156 1220 1259 1326 1346 1353 1369 1374 1382 1426 1442 1447 1835 2907 2942 2966 2990 3012 3085 3089 3139 3162", "to_the_nearest_spectators_Å": ["O22–H(l) 2.17", "O20–H(l) 2.24", "C11–H(l) 2.41"], "structure_Å": "Ru1 0.00 0.00 2.29; C2 -0.16 -1.72 3.65; H3 -1.18 -1.66 4.05; H4 -0.12 -2.61 3.00; C5 0.86 -1.83 4.77; H6 1.90 -1.76 4.39; H7 0.77 -2.81 5.27; H8 0.72 -1.06 5.54; C9 -0.67 1.24 4.02; H10 -1.29 0.82 4.81; C11 -1.15 1.91 2.86; H12 -2.19 2.02 2.58; C13 -0.02 2.33 2.04; H14 -0.06 3.70 1.47; C15 1.15 1.94 2.80; H16 2.18 2.10 2.48; C17 0.77 1.26 3.98; H18 1.44 0.87 4.74; C19 1.48 -1.09 1.53; O20 2.48 -1.66 2.04; C21 -1.58 -0.92 1.48; O22 -2.60 -1.43 2.02; Ru(s) -0.02 -1.80 0.10; Ru(s) -1.42 0.60 -0.03; Ru(s) 1.37 0.58 -0.04; Ru(s) -0.02 2.89 0.01; Ru(s) 2.73 -1.79 -0.09; Ru(s) -2.78 -1.79 -0.10; H(l) -2.96 -3.53 2.47; H(l) 4.52 -0.85 2.50; H(l) -1.83 4.21 2.62"}}, "notes": ["In RPBE the reactant lies above the free molecule at this structure, so barriers and rates from that state mean little there."], "run_times": ["a search for a fragment's layers with the learned potential PET-MAD (180 atoms): 3,117 s on 16 vCPUs (AMD EPYC).", "anneals by molecular dynamics, and relaxations with a learned potential, and not DFT (130 atoms): 112 s on one shared H100.", "relaxations with a learned potential, and not DFT (130 atoms): 1 s on one shared H100.", "rev-vdW-DF2 relaxation of a slab in our DFT code, 4 runs (130 atoms): 353 to 556 s each on 16 vCPUs (AMD EPYC).", "rev-vdW-DF2 single point on a slab in our DFT code, with a search for lower electronic states, 3 runs (130 to 152 atoms): 96 to 1,899 s each on 16 vCPUs (AMD EPYC, Intel Xeon).", "a search for a fragment's poses with the learned potential PET-MAD (122 atoms): 853 s on 16 vCPUs (AMD EPYC).", "a search for a step's saddles with the learned potential PET-MAD, 2 runs (122 to 152 atoms): 487 to 2,186 s each on 16 vCPUs (AMD EPYC).", "a search for a fragment's poses among spectators with the learned potential PET-MAD (152 atoms): 1,882 s on 16 vCPUs (AMD EPYC).", "rev-vdW-DF2 search for a saddle and its ends in our DFT code, with the learned potential PET-MAD choosing the steps (152 atoms): 2,183 s on 16 vCPUs (AMD EPYC).", "r²SCAN+rVV10 single point on a slab in our DFT code, with a search for lower electronic states, 2 runs (130 to 152 atoms): 556 to 631 s each on 16 vCPUs (Intel Xeon).", "optB88-vdW single point on a slab in our DFT code, with a search for lower electronic states, 2 runs (130 to 152 atoms): 99 to 195 s each on 16 vCPUs (AMD EPYC).", "RPBE single point on a slab in our DFT code, with a search for lower electronic states, 2 runs (130 to 152 atoms): 92 to 237 s each on 16 vCPUs (AMD EPYC, Intel Xeon).", "rev-vdW-DF2 force constants of an adsorbate by finite differences in our DFT code, 4 runs (152 atoms): 1,203 to 2,129 s each on 16 vCPUs (AMD EPYC)."]}